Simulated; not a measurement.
{"formula": "CsNO2", "space_group": "P3_121", "property": "point defect", "of": {"defect": "O vacancy"}, "method": {"name": "DD-RSH-CAM supercell at one k-point, with the atoms held where r²SCAN left them after a search in PBEsol, and corrected for its size", "program": "VASP 6.6.1, with our DFT code for the band gap and the permittivities, and pydefect 0.10.1 for the correction", "known_error": "Seven anion vacancies' levels were 0.2 eV from measured ones on average."}, "notes": ["Charges from +2 to −2 were calculated, in a supercell of 48 atoms whose images lie 9.9 Å apart. There, at one mean-value k-point, away from Γ, VASP relaxed eleven defect structures with PBEsol, and then, with r²SCAN, the best at each charge that the defect held. A relaxation stops, often at its first step in the second functional, once it is predicted to gain under 4 meV more in the first or 8 meV in the second, and that gain is counted. One that runs out of steps may have up to 50 meV left. The size correction (after Kumagai and Oba) uses a static permittivity of 6.1 to 6.8 by axis.", "VASP then ran DD-RSH-CAM on four of the defect's structures and on the perfect cell, with the atoms held. Those are the states that were stable in r²SCAN or might become so, and the hybrid hasn't tested any other charge. The valence-band top is the perfect cell's highest level, moved by r²SCAN's step from its k-point to the true top, and the gap of 7.7 eV is DD-RSH-CAM's by our DFT code. DD-RSH-CAM's share of exact exchange falls from 100% at short range to 41% at long range, which is the inverse of the crystal's electronic permittivity, and is half way between at 0.4 Å.", "Each charge's spin was chosen at a k-point that splits degenerate levels, and in PBEsol unless another came close there, so a higher one may be the true one. Only the nearest neighbours are listed, so longer bonds may be left out.", "The remaining notes are on the crystal's structure and ground state.", "The gap in r²SCAN is typically 20 to 30% too narrow, by our tests."], "caution": "Some of these results are doubtful; see the notes after them.", "structure": {"cell": {"a": 5.934, "c": 7.889}, "sites": [["Cs", "3a", 0.303, 0, "1/3"], ["N", "3b", 0.3166, 0, "5/6"], ["O", "6c", 0.1087, 0.4847, 0.0524]], "relaxed_in": "r²SCAN", "starting_structure": "a calculated one from the Materials Project"}, "values": {"host_band_gap_eV": 7.7, "stable_charges": [2, 1, 0], "transition_levels": [{"charges": "+2/+1", "above_valence_band_eV": 0.22, "below_conduction_band_eV": 7.48}, {"charges": "+1/0", "above_valence_band_eV": 3.59, "below_conduction_band_eV": 4.11}]}, "ground_state": {"method": "r²SCAN", "program": "our DFT code", "energy_above_hull_meV_per_atom": 0, "magnetic_order": "none"}, "notes_on_the_results": {"notes": ["As the Fermi level rises through the gap, the defect's charge goes from +2 to +1, then 0. (+2/+1) lies 0.22 eV above the valence-band top and 7.48 eV below the conduction-band bottom. (+1/0) lies 3.59 eV above the valence-band top and 4.11 eV below the conduction-band bottom. No negative state was found to be stable in the gap.", "Counting from the valence-band top, the study from r²SCAN's energies, in HSE06's gap of 4.3 eV, has (+1/0) at 1.65 eV. That puts (+1/0) 2.65 eV below HSE06's conduction-band bottom.", "At a charge of +2, one N atom nearby moves 1.2 Å, and then has 1 O at 1.15 Å. At a charge of +1, with one unpaired electron and 98% of the atoms' spin on one N and one O, one N atom nearby moves 1.0 Å, and then has 1 O at 1.18 Å. At a charge of 0, with two unpaired electrons and 99% of the atoms' spin on one N and one O, its nearest N (at first 1.26 Å away) moves about 0.3 Å inwards.", "In DD-RSH-CAM some of the charge is in a band at a charge of −2, so that state is left out.", "At a charge of +2, DD-RSH-CAM leaves a force of 6.2 eV/Å, net of any in the perfect cell, on an atom, so that state might gain up to some tenths of an eV by relaxing.", "That near the valence-band top, and at so high a charge, (+2/+1) may not lie in the gap at all, given the error of the correction for the cell's size.", "In the study in r²SCAN, the last hole at a charge of +2 is bound hardly more deeply, if at all, than one that traps itself in the perfect crystal, which gains 1.28 eV with its self-interaction avoided. So it may belong or pass to the host, and that charge may not be stable. In our tests on nine oxides of Zn, Cd or main-group metals, DD-RSH-CAM's gap was always wider than the measured one, by 0.7 eV on average. So this gap may be too wide, and levels may lie nearer one edge or both than is given."]}, "run_times": {"this_property": ["Our DFT code, r²SCAN DFPT permittivity and Born charges with their ground state (12 atoms, 100 k-points, further k-points of its own for the field's response): 8 s on 16 vCPUs (AMD EPYC).", "Our DFT code, RPA@r²SCAN dielectric matrix at one q-point with its ground state (12 atoms, 4 k-points, 1,004 empty bands, 150 eV screening cutoff): 24 s on 16 vCPUs (Intel Xeon).", "Our DFT code, DD-RSH-CAM single point (12 atoms, 36 k-points): 32 s on 16 vCPUs (Intel Xeon).", "Our DFT code, DD-RSH-CAM's screened stand-in single point with band energies (12 atoms, 36 k-points, bands at 3 k-points): 81 s on 16 vCPUs (Intel Xeon).", "Our DFT code, r²SCAN single point (12 atoms, 36 k-points): 9 s on 4 vCPUs (Intel Xeon).", "Our DFT code, HSE06 single point with band energies (12 atoms, 36 k-points, bands at 3 k-points): 27 s on 16 vCPUs (AMD EPYC).", "Our DFT code, r²SCAN single point with band energies (12 atoms, 100 k-points, bands at 4 k-points): 20 s on 4 vCPUs (Intel Xeon).", "Our DFT code, r²SCAN DFPT Γ-point phonons, permittivity and Born charges with their ground state (12 atoms, 100 k-points, further k-points of its own for the field's response): 17 s on 16 vCPUs (AMD EPYC).", "pydefect, finite-size charge corrections, 14 runs: 2 to 3 s each on 4 vCPUs, summing to 31 s.", "Its runs, timed or not, include those on the perfect crystal, and the semilocal search for the defect's structures."]}}